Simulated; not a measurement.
{"formula": "Hg2CdTeSe2", "space_group": "Cmc2_1", "property": "Seebeck coefficient against doping and temperature", "of": {"carriers": "holes"}, "method": {"name": "Boltzmann equation at a constant relaxation time, on r²SCAN's bands with spin–orbit coupling and without rVV10", "program": "The DFT code and BoltzTraP2 26.3.1", "known_error": "In our tests on six undoped semimetals at 300 K, it had the wrong sign in four, and missed the measured coefficients by 9 to 177 μV/K. In later tests with the DFT code on ScAs and WSi₂, whose bands overlap by over 1 eV, it had the right signs, and missed their small coefficients by up to 7 μV/K. In our tests on 18 doped crystals with gaps under 1 eV in r²SCAN, it missed 76 measured coefficients by 24 μV/K in the median, and nine in ten by under 100."}, "notes": ["BoltzTraP2 interpolated the bands from 101 k-points that symmetry leaves distinct, and misses further points near the edges by about 3 meV.", "The undoped values hang on the gap, and the coefficient above all on the assumption that electrons and holes have the same relaxation time.", "Each mass is that of one parabolic band with as many holes and the same conductivity or Seebeck coefficient. Those are of the holes alone, and count the undoped crystal's own among them.", "The values without an axis are for grains of all orientations side by side.", "While one sign of carrier conducts, the coefficient depends on how the relaxation time changes with energy, and not on its length. The second set of values has scattering in proportion to the density of states, which in doped crystals missed measurements by more, nearly always falling short, and sometimes had the wrong sign.", "Doping only moves the Fermi level in the static crystal's bands, which is crude at 10²¹ per cm³. Phonon drag and polarons are left out, and whether the crystal can be so doped or so heated isn't calculated."], "caution": "Some of these results are doubtful; see the notes after them.", "values": {"net_doping_per_cm3": [1e+18, 1e+19, 1e+20, 1e+21], "seebeck_coefficient_microvolt_per_K": {"300 K": [-57, 179, 120, 39], "600 K": [-76, 29, 185, 74], "900 K": [-76, -32, 196, 104]}, "seebeck_coefficient_with_scattering_by_density_of_states_microvolt_per_K": {"300 K": [-71, -159, -36, 10], "600 K": [-44, -79, -167, 20], "900 K": [-38, -54, -135, -3]}, "seebeck_coefficient_by_axis_microvolt_per_K": {"a": {"300 K": [-52, 181, 120, 39], "600 K": [-72, 37, 186, 74], "900 K": [-72, -25, 200, 103]}, "b": {"300 K": [-48, 175, 114, 38], "600 K": [-70, 35, 180, 73], "900 K": [-71, -26, 194, 101]}, "c": {"300 K": [-72, 181, 127, 39], "600 K": [-85, 15, 188, 76], "900 K": [-84, -44, 195, 109]}}, "conductivity_over_relaxation_time_1e18_per_ohm_m_s": {"300 K": [0.33, 0.4, 2.9, 26], "600 K": [1.2, 0.9, 2.9, 26], "900 K": [2.3, 1.9, 3.1, 25]}, "conductivity_over_relaxation_time_by_axis_1e18_per_ohm_m_s": {"a": {"300 K": [0.31, 0.39, 2.8, 26], "600 K": [1.1, 0.85, 2.9, 26], "900 K": [2.1, 1.8, 3.0, 24]}, "b": {"300 K": [0.36, 0.47, 3.2, 27], "600 K": [1.2, 0.95, 3.1, 27], "900 K": [2.3, 1.9, 3.3, 25]}, "c": {"300 K": [0.32, 0.35, 2.8, 26], "600 K": [1.2, 0.9, 2.8, 25], "900 K": [2.4, 2.0, 3.1, 25]}}, "undoped_seebeck_coefficient_microvolt_per_K": {"300 K": -86, "600 K": -83, "900 K": -80}, "undoped_seebeck_coefficient_with_scattering_by_density_of_states_microvolt_per_K": {"300 K": -51, "600 K": -40, "900 K": -37}, "undoped_seebeck_coefficient_by_axis_microvolt_per_K": {"a": {"300 K": -82, "600 K": -80, "900 K": -76}, "b": {"300 K": -80, "600 K": -77, "900 K": -75}, "c": {"300 K": -94, "600 K": -91, "900 K": -87}}, "undoped_conductivity_over_relaxation_time_1e18_per_ohm_m_s": {"300 K": 0.43, "600 K": 1.2, "900 K": 2.3}, "undoped_conductivity_over_relaxation_time_by_axis_1e18_per_ohm_m_s": {"a": {"300 K": 0.4, "600 K": 1.1, "900 K": 2.1}, "b": {"300 K": 0.46, "600 K": 1.3, "900 K": 2.3}, "c": {"300 K": 0.43, "600 K": 1.3, "900 K": 2.5}}, "undoped_carriers_of_each_sign_per_cm3": {"300 K": 6.7e+17, "600 K": 3e+18, "900 K": 7.3e+18}, "fermi_level_below_the_valence_band_top_eV": {"300 K": [-0.06, -0.01, 0.08, 0.34], "600 K": [-0.14, -0.08, 0.05, 0.33], "900 K": [-0.21, -0.16, 0.01, 0.31]}, "conductivity_mass_in_electron_masses": {"300 K": [0.84, 0.87, 0.96, 1.1], "600 K": [0.95, 0.96, 0.99, 1.1], "900 K": [1.0, 1.0, 1.0, 1.1]}, "seebeck_mass_in_electron_masses": {"300 K": [0.82, 0.86, 0.98, 1.3], "600 K": [0.98, 0.98, 1.0, 1.3], "900 K": [1.1, 1.1, 1.1, 1.3]}, "highest_power_factor_over_relaxation_time_1e10_W_per_m_K2_s": {"300 K": 4.2, "600 K": 14, "900 K": 27}, "doping_at_that_power_factor_per_cm3": {"300 K": 1e+20, "600 K": 1e+21, "900 K": 9e+20}, "seebeck_coefficient_at_that_power_factor_microvolt_per_K": {"300 K": 116, "600 K": 74, "900 K": 110}, "with_a_coefficient_of_at_least_100_microvolt_per_K": {"highest_power_factor_over_relaxation_time_1e10_W_per_m_K2_s": {"600 K": 14}, "doping_at_that_power_factor_per_cm3": {"600 K": 5e+20}, "seebeck_coefficient_at_that_power_factor_microvolt_per_K": {"600 K": 101}}, "gap_of_these_bands_eV": 0.01}, "structure": {"cell": {"a": 13.253, "b": 7.657, "c": 7.261}, "sites": [["Hg", "8b", 0.1714, 0.1624, 0], ["Cd", "4a", 0, 0.3137, 0.4726], ["Te", "4a", 0, 0.3329, 0.861], ["Se", "8b", 0.1694, 0.1632, 0.3675]], "relaxed_in": "r²SCAN+rVV10", "starting_structure": "a calculated one from the Alexandria database"}, "ground_state": {"method": "r²SCAN+rVV10", "program": "dft", "energy_above_hull_meV_per_atom": 43, "magnetic_order": "none"}, "notes_on_the_results": {"notes": ["The undoped crystal's own electrons and holes change the coefficient by 10 μV/K or more up to 10¹⁹ per cm³ at 300 K, up to 10²⁰ at 600 K and up to 10²⁰ at 900 K, and the second set's often at heavier doping and lower temperature too. Those values, of which some even have their sign reversed, hang on the gap, and on giving electrons and holes the same relaxation time. r²SCAN usually makes a gap too narrow. HSE06 gives these bands a gap of 0.29 eV.", "The bands have next to no gap or overlap, against a gap of 0.06 eV without spin–orbit coupling. A narrow gap or an overlap can change much with the method, and these results with it.", "Within 0.3 eV of their top, the valence bands have maxima at Γ (one valley) and at Γ (one valley, 0.14 eV lower).", "If the real crystal has a gap, even HSE06 may leave it too narrow or closed, since the structure was relaxed without one, which can move the bonds that set it.", "The highest power factor is sought among the dopings of 10¹⁷ to 10²¹ per cm³ that give the coefficient the carriers' own sign, and leave the Fermi level within 0.5 eV of the gap. At 600 K it is still rising at one of those limits. At 600 K its coefficient is under 100 μV/K in size, so the carriers' own conduction of heat would leave a poor thermoelectric.", "The remaining notes are on the crystal's structure and ground state.", "The ground state's bands, in r²SCAN+rVV10, touch or overlap only slightly, and that functional can close a real gap."]}, "run_times": {"this_property": ["r²SCAN single point (12 atoms, 36 k-points): 19 s on 4 vCPUs (AMD EPYC).", "r²SCAN single point (12 atoms, 240 k-points): 20 s on 16 vCPUs (AMD EPYC).", "r²SCAN single point with band energies (12 atoms, 120 k-points, bands at 124 k-points): 35 s on 16 vCPUs (AMD EPYC).", "r²SCAN single point with band energies, 2 runs (12 atoms, 120 k-points, bands at 4 k-points): 35 to 43 s each on 4 vCPUs (AMD EPYC).", "r²SCAN+SOC single point with band energies, 4 runs (12 atoms, 160 k-points): from 79 s (bands at 51 k-points) to 2.3 min (bands at 27 k-points) on 16 vCPUs, summing to 7.3 min.", "BoltzTraP2, band interpolation and Boltzmann transport (12 atoms, 12 bands, 101 irreducible k-points): 9 s on 4 vCPUs (AMD EPYC).", "BoltzTraP2, band interpolation and search for valleys (12 atoms, 12 bands, 101 irreducible k-points): 6 s on 4 vCPUs (AMD EPYC).", "Together these used 2.3 vCPU-hours."]}}